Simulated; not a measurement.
{"material": "amorphous Ge₀.₉Zr₀.₁O₂ on 4H-SiC", "family": "amorphous insulators on GaN and silicon carbide", "design": {"channel": "4H-SiC", "host": "Ge", "guest": "Zr", "share": 0.1, "nitrogen": 0}, "what": "one cell of amorphous Ge₀.₉Zr₀.₁O₂", "formula": "Zr4Ge34O76", "method": "Quenched from the melt with the learned potential PET-MAD, which also gave the vibrations, and relaxed with its cell in r²SCAN (our DFT code). The gap with vibrations is from one snapshot, so its difference from the gap at rest is noisy. A gap is at Γ. It passes over one filled level for every 20 anions, and up to as many empty ones that are spread over fewer than ten atoms. The optical permittivity is from r²SCAN in VASP.", "check_against_measurements": {"summary": "Barriers for holes were compared with 18 photoemission values from three groups, mostly of simple oxides on GaN. A change of insulator within one group's values was 0.63 eV off, against 1.03 eV for predicting no change, but among the metal oxides alone it was hardly better than predicting no change. Barriers for electrons failed the same check (1.6 eV off, no better than no change), and oxynitrides, the interface's own dipole and the other properties are unchecked.", "properties": {"barrier for holes": {"bar": "missed, with an error in a change of 0.63 eV, where 0.5 was allowed and predicting no change gives 1.03", "least_change_taken_as_resolved": "0.65 eV"}}, "failed": {"barrier for electrons": "an error in a change of 1.63 eV, against a bar of 0.50 and 1.60 for predicting no change"}}, "known_limit": "Against 12 measured cases on GaN and SiC, ten of this method's conduction edges were within about 0.8 eV, as often high as low. MgO's was about 3 eV too low, and that of an oxide of Al and Ti 1.5 eV too high. So a change in the barrier for electrons between insulators was no better than predicting none.", "caveats": ["By our own rule, a cell is partly crystallised if its cations' strongest Bragg peak is over half a perfect crystal's. Glassy ones have 0.15 to 0.4 of it, and some lie between.", "The hybrid's gaps of these glasses can miss those of real films by about 2 eV either way. Silica's is 9.9 eV against a measured 8.9 (Afanas'ev and Stesmans, 2000), and MgO's barriers on GaN are 2.3 eV for holes and 0.1 for electrons, against a measured 1.2 and 2.8 (Supardan and colleagues, 2019)."], "quench_ps": 14.7, "partly_crystallised": false, "density_g_cm3": 3.869, "optical_permittivity_zz": 2.797, "gap_ev": {"r2scan": 3.589, "hse06": 4.744, "dielectric_dependent_pbe0": 6.611, "dielectric_dependent_pbe0_with_vibrations": 6.256}, "cations": {"Ge": {"anions_around": 4.147, "median_bond_angstrom": 1.754}, "Zr": {"anions_around": 6.5, "median_bond_angstrom": 2.142}}, "largest_force_left_ev_angstrom": 0.028, "structure_from_learned_potential": {"lattice_angstrom": [[12.148, 0.0, 0.0], [0.0, 12.148, 0.0], [0.0, 0.0, 12.148]], "sites_fractional": [["Ge", 0.6739, 0.4369, 0.7797], ["O", 0.9272, 0.6197, 0.1601], ["O", 0.9279, 0.8213, 0.4155], ["O", 0.3521, 0.7533, 0.298], ["O", 0.3947, 0.854, 0.0919], ["O", 0.6845, 0.8637, 0.7928], ["Ge", 0.0553, 0.7956, 0.4861], ["Ge", 0.3242, 0.971, 0.1359], ["O", 0.3285, 0.8985, 0.5474], ["Zr", 0.9014, 0.976, 0.3452], ["O", 0.2527, 0.2217, 0.8856], ["O", 0.9235, 0.2797, 0.6169], ["Zr", 0.5539, 0.5893, 0.9285], ["O", 0.0576, 0.882, 0.8011], ["O", 0.3389, 0.2463, 0.672], ["O", 0.5701, 0.2464, 0.6719], ["O", 0.8197, 0.1756, 0.0045], ["Zr", 0.0624, 0.7162, 0.7814], ["O", 0.8041, 0.7312, 0.9557], ["O", 0.0991, 0.2034, 0.5245], ["Ge", 0.7549, 0.5669, 0.5938], ["Ge", 0.0237, 0.3568, 0.2651], ["O", 0.7584, 0.711, 0.2875], ["O", 0.0481, 0.1127, 0.8562], ["Ge", 0.7182, 0.081, 0.9588], ["Ge", 0.3992, 0.4024, 0.1882], ["O", 0.2125, 0.6576, 0.8017], ["O", 0.7353, 0.7022, 0.6345], ["O", 0.9487, 0.04, 0.6692], ["O", 0.5394, 0.6567, 0.3829], ["O", 0.1653, 0.6929, 0.1605], ["O", 0.1903, 0.0401, 0.6807], ["O", 0.4667, 0.2177, 0.0858], ["O", 0.0655, 0.0804, 0.3015], ["Ge", 0.9533, 0.5001, 0.4635], ["Ge", 0.2193, 0.9917, 0.547], ["O", 0.1409, 0.284, 0.3116], ["O", 0.0538, 0.7308, 0.6114], ["O", 0.3117, 0.4396, 0.8064], ["Ge", 0.059, 0.3233, 0.5957], ["Ge", 0.4679, 0.9354, 0.5622], ["O", 0.9486, 0.2578, 0.1749], ["Ge", 0.7177, 0.837, 0.9303], ["O", 0.3678, 0.5179, 0.2702], ["O", 0.209, 0.9146, 0.2028], ["O", 0.5941, 0.1199, 0.2714], ["Ge", 0.064, 0.0135, 0.7508], ["Ge", 0.1294, 0.1832, 0.9486], ["O", 0.2865, 0.3618, 0.1091], ["O", 0.9561, 0.599, 0.8064], ["Ge", 0.4695, 0.1712, 0.2228], ["Ge", 0.1602, 0.4126, 0.0642], ["Ge", 0.2748, 0.5583, 0.882], ["Ge", 0.6474, 0.4553, 0.1344], ["O", 0.1251, 0.3313, 0.7213], ["Ge", 0.4551, 0.1718, 0.7113], ["O", 0.5456, 0.8245, 0.6045], ["O", 0.6593, 0.4707, 0.6397], ["Ge", 0.8387, 0.3045, 0.0645], ["Ge", 0.8948, 0.1408, 0.5829], ["Ge", 0.5267, 0.8093, 0.1203], ["O", 0.0204, 0.7048, 0.9709], ["Ge", 0.0303, 0.7135, 0.1105], ["O", 0.3926, 0.5991, 0.9502], ["O", 0.1703, 0.5232, 0.9773], ["O", 0.585, 0.8868, 0.2232], ["O", 0.1553, 0.7546, 0.3905], ["O", 0.507, 0.439, 0.0991], ["O", 0.43, 0.2961, 0.2833], ["O", 0.5841, 0.0506, 0.0107], ["O", 0.466, 0.1753, 0.8543], ["O", 0.7497, 0.5589, 0.4501], ["O", 0.3775, 0.06, 0.2362], ["O", 0.552, 0.6743, 0.7892], ["O", 0.4647, 0.038, 0.6635], ["O", 0.5927, 0.7884, 0.9939], ["Ge", 0.4388, 0.6422, 0.2792], ["O", 0.8989, 0.031, 0.1846], ["O", 0.6881, 0.5518, 0.0392], ["Zr", 0.8684, 0.5832, 0.9427], ["O", 0.9238, 0.4, 0.3571], ["O", 0.7531, 0.1425, 0.6042], ["O", 0.7517, 0.3156, 0.7905], ["O", 0.8852, 0.4198, 0.0013], ["O", 0.1172, 0.1062, 0.0745], ["O", 0.5161, 0.9808, 0.4353], ["O", 0.5542, 0.4413, 0.8575], ["O", 0.6478, 0.4909, 0.2719], ["O", 0.9754, 0.6203, 0.3887], ["O", 0.2548, 0.0866, 0.4397], ["O", 0.9768, 0.8098, 0.2157], ["O", 0.5153, 0.6694, 0.1576], ["Ge", 0.6076, 0.9856, 0.3254], ["Ge", 0.0098, 0.1149, 0.1687], ["O", 0.3346, 0.0447, 0.0093], ["O", 0.0802, 0.453, 0.1778], ["O", 0.891, 0.5163, 0.5926], ["O", 0.697, 0.0968, 0.8189], ["Ge", 0.2585, 0.3129, 0.7716], ["O", 0.7436, 0.5497, 0.834], ["Ge", 0.9032, 0.7007, 0.2882], ["Ge", 0.6256, 0.7635, 0.7072], ["Ge", 0.698, 0.2013, 0.7215], ["Ge", 0.2149, 0.7805, 0.2635], ["O", 0.7162, 0.3277, 0.1351], ["O", 0.9092, 0.1001, 0.4476], ["O", 0.0932, 0.9373, 0.5011], ["O", 0.0824, 0.3102, 0.9972], ["Ge", 0.671, 0.6115, 0.3449], ["O", 0.7789, 0.9543, 0.9854], ["O", 0.7434, 0.9646, 0.3584], ["Ge", 0.143, 0.1646, 0.394], ["Ge", 0.4579, 0.1184, 0.9821], ["O", 0.0771, 0.4401, 0.5138]]}, "structure_after_r2scan": {"lattice_angstrom": [[12.147, -0.175, -0.073], [-0.175, 12.252, 0.07], [-0.073, 0.07, 11.682]], "sites_fractional": [["Ge", 0.6539, 0.4341, 0.7809], ["O", 0.9291, 0.6199, 0.1578], ["O", 0.9111, 0.8131, 0.4054], ["O", 0.3643, 0.7461, 0.3104], ["O", 0.4241, 0.8661, 0.1049], ["O", 0.6689, 0.8656, 0.781], ["Ge", 0.0413, 0.7731, 0.4717], ["Ge", 0.3438, 0.9733, 0.1486], ["O", 0.3163, 0.8974, 0.5105], ["Zr", 0.9213, 0.9782, 0.3538], ["O", 0.2534, 0.2266, 0.8903], ["O", 0.9356, 0.2826, 0.6435], ["Zr", 0.5434, 0.601, 0.955], ["O", 0.0441, 0.8808, 0.8126], ["O", 0.3367, 0.254, 0.6719], ["O", 0.5578, 0.2147, 0.6359], ["O", 0.8262, 0.1719, 0.9904], ["Zr", 0.0678, 0.7174, 0.7844], ["O", 0.8071, 0.7278, 0.9203], ["O", 0.1274, 0.2315, 0.5487], ["Ge", 0.7539, 0.5612, 0.6265], ["Ge", 0.0059, 0.3625, 0.2673], ["O", 0.7535, 0.698, 0.2778], ["O", 0.0515, 0.1248, 0.827], ["Ge", 0.7227, 0.0772, 0.9422], ["Ge", 0.4018, 0.402, 0.1914], ["O", 0.2193, 0.6609, 0.7996], ["O", 0.7118, 0.6982, 0.6214], ["O", 0.9361, 0.0307, 0.6605], ["O", 0.5495, 0.6337, 0.3941], ["O", 0.1766, 0.6936, 0.1574], ["O", 0.1779, 0.0112, 0.6673], ["O", 0.4812, 0.2202, 0.0884], ["O", 0.0617, 0.0805, 0.2883], ["Ge", 0.9278, 0.5057, 0.4676], ["Ge", 0.2015, 0.9793, 0.5245], ["O", 0.112, 0.2857, 0.3211], ["O", 0.0487, 0.7335, 0.6117], ["O", 0.3305, 0.4454, 0.8183], ["Ge", 0.0643, 0.3429, 0.6069], ["Ge", 0.45, 0.9307, 0.5609], ["O", 0.9341, 0.2576, 0.1708], ["Ge", 0.7233, 0.8355, 0.9163], ["O", 0.3686, 0.5167, 0.2719], ["O", 0.2289, 0.9105, 0.2124], ["O", 0.6127, 0.1296, 0.2843], ["Ge", 0.054, 0.0047, 0.7448], ["Ge", 0.1229, 0.1851, 0.9393], ["O", 0.2847, 0.3581, 0.1149], ["O", 0.9677, 0.5923, 0.8019], ["Ge", 0.487, 0.1769, 0.2328], ["Ge", 0.1582, 0.4082, 0.0668], ["Ge", 0.2763, 0.5608, 0.8847], ["Ge", 0.6542, 0.4497, 0.1293], ["O", 0.137, 0.3706, 0.7328], ["Ge", 0.4406, 0.1629, 0.703], ["O", 0.5058, 0.811, 0.6129], ["O", 0.6395, 0.4661, 0.6341], ["Ge", 0.8356, 0.3012, 0.0518], ["Ge", 0.9032, 0.1525, 0.5912], ["Ge", 0.5524, 0.818, 0.138], ["O", 0.0233, 0.7024, 0.9681], ["Ge", 0.0396, 0.7106, 0.1122], ["O", 0.3833, 0.6089, 0.9715], ["O", 0.1675, 0.5175, 0.9742], ["O", 0.619, 0.893, 0.2433], ["O", 0.1595, 0.7448, 0.3938], ["O", 0.5093, 0.451, 0.1021], ["O", 0.4442, 0.3004, 0.2895], ["O", 0.5924, 0.0521, 0.006], ["O", 0.4722, 0.1786, 0.8488], ["O", 0.7659, 0.5538, 0.4625], ["O", 0.3985, 0.0622, 0.2518], ["O", 0.5538, 0.6694, 0.8029], ["O", 0.4238, 0.0257, 0.6687], ["O", 0.6118, 0.7872, 0.0058], ["Ge", 0.4469, 0.6365, 0.2869], ["O", 0.8838, 0.0266, 0.1905], ["O", 0.6974, 0.5535, 0.0366], ["Zr", 0.8733, 0.582, 0.9341], ["O", 0.9011, 0.4133, 0.3481], ["O", 0.7611, 0.1631, 0.5814], ["O", 0.7143, 0.3061, 0.7945], ["O", 0.8827, 0.4199, 0.9916], ["O", 0.0928, 0.0968, 0.057], ["O", 0.5348, 0.9865, 0.4553], ["O", 0.5546, 0.4539, 0.8797], ["O", 0.6639, 0.4741, 0.2744], ["O", 0.9729, 0.6288, 0.3954], ["O", 0.2235, 0.0909, 0.4337], ["O", 0.9851, 0.8091, 0.2098], ["O", 0.5272, 0.6753, 0.1648], ["Ge", 0.6306, 0.9989, 0.3458], ["Ge", 0.9927, 0.1154, 0.1595], ["O", 0.3435, 0.0466, 0.0164], ["O", 0.0747, 0.4532, 0.1769], ["O", 0.889, 0.513, 0.6122], ["O", 0.7012, 0.0879, 0.7956], ["Ge", 0.2657, 0.3241, 0.7763], ["O", 0.7604, 0.5368, 0.7952], ["Ge", 0.8979, 0.7053, 0.2833], ["Ge", 0.6089, 0.7584, 0.7013], ["Ge", 0.686, 0.1977, 0.7011], ["Ge", 0.229, 0.7752, 0.2692], ["O", 0.7076, 0.3199, 0.1139], ["O", 0.9557, 0.1283, 0.4512], ["O", 0.0727, 0.9233, 0.4721], ["O", 0.0775, 0.3064, 0.9977], ["Ge", 0.68, 0.5941, 0.3514], ["O", 0.7863, 0.9537, 0.9696], ["O", 0.7654, 0.9905, 0.3935], ["Ge", 0.1055, 0.1703, 0.4128], ["Ge", 0.4667, 0.1208, 0.9828], ["O", 0.0585, 0.4485, 0.5064]]}, "run_times": ["r²SCAN and HSE06 on the channel's crystal in our DFT code (8 atoms): 8 s on 16 vCPUs (Intel Xeon).", "melt, quench and vibrations of the glass with PET-MAD, 6 runs (114 atoms): 2,086 to 2,244 s each on 4 vCPUs (AMD EPYC).", "r²SCAN relaxation of the glass in our DFT code, 6 runs (114 atoms): 181 to 609 s each on 16 vCPUs (AMD EPYC, Intel Xeon).", "levels of the glass in our DFT code, once with HSE06 and twice with dielectric-dependent PBE0, 6 runs (114 atoms): 412 to 1,887 s each on 16 vCPUs (AMD EPYC, Intel Xeon).", "melt and quench of the insulator on the channel with PET-MAD, 10 runs (285 atoms): 617 to 4,055 s each on 16 vCPUs (AMD EPYC, Intel Xeon).", "r²SCAN relaxation of the stack in our DFT code, 10 runs (381 atoms): 232 to 608 s each on 16 vCPUs (Intel Xeon)."]}